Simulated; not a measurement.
{"material": "amorphous SiO₂/largely crystalline HfO₂ with an oxide layer of 50% La and 50% Y", "family": "dipole layers between amorphous silica and largely crystalline hafnia", "design": {"dopant": "Y", "codopant": "La", "share": 50}, "added_cations_1e14_per_cm2": {"La": 3.63, "Y": 3.63}, "method": "Learned potentials made this structure. NEP89 quenched the two films, and PET-MAD relaxed them, and then, with every mass set to 25 u, melted the middle of the stack at 5000 K, held it at 3200 K for 4.5 ps, cooled it to 1400 K in 9 ps and then to 100 K, and relaxed it. r²SCAN at 500 eV (PAW, Γ point, dipole correction) then relaxed it for up to 12 steps, towards 0.12 eV/Å. Atoms tagged 0 stayed where the potentials put them, and those tagged 2 moved as one body. The undoped stacks' and crystalline oxides' values were calculated beforehand in the DFT code, with the same PAW files. A threshold shift is the vacuum step of a blank, which is the same stack with a layer of HfO₂, less this stack's.", "check_against_measurements": "This method missed its check: for six elements, differences between mean shifts were 0.32 V off, where 0.25 was allowed and predicting no change gives 0.44. That supports a large change's direction, and not its size. The other quantities are unchecked. Measured with Y alone, in other stacks: −0.14 V for 0.1 nm of its oxide, and −0.22 V for 0.7 nm (Zheng et al., IEEE Transactions on Electron Devices, 2022).", "limits": "There is no silicon channel, gate metal or fixed charge, and the layer was put at the interface by hand. The potentials have no explicit long-range electrostatics. PET-MAD's energies favour large dipoles more than r²SCAN's do, so it probably exaggerates differences between layers. The slab's free faces can set its gap. The melt's height is fixed by an assumed volume for each oxide, which the added thickness mostly repeats.", "note": "This is one small glass. Its step scatters from glass to glass by 0.6 to 1.2 V, depending on the layer, so only the mean of many is a prediction. A state's shares are as the DFT code divides it among the atoms, and another division would give other shares.", "zero_of_the_shifts": "The blank only adds HfO₂ to HfO₂, which should shift nothing, yet its vacuum step lies 0.26 ± 0.05 V from that of the stack with no layer, for an unknown cause. So the zero of these shifts is unsure by about that much, and those from the blank were mostly more negative than the measured ones.", "threshold_shift_of_all_cells_V": {"mean": -0.47, "standard_error": 0.073, "cells": 127, "mean_from_the_stack_with_no_layer": -0.209}, "r2SCAN": {"vacuum_step_hafnia_less_silica_eV": -1.486, "slab_gap_eV": 4.219, "highest_filled_state_shares": {"O": 0.94, "Si": 0.02, "Hf": 0.01, "Y": 0.01, "La": 0.02}, "lowest_empty_state_shares": {"O": 0.39, "Si": 0.0, "Hf": 0.6, "Y": 0.0, "La": 0.0}, "threshold_shift_V": -0.195, "largest_force_left_eV_per_angstrom": 0.201, "dopants": {"La": {"effective_coordination_number": 5.28, "oxygen_bond_angstrom": 2.392, "share_of_its_oxygens_on_Si": 0.3, "share_of_its_oxygens_on_Hf": 0.7}, "Y": {"effective_coordination_number": 4.67, "oxygen_bond_angstrom": 2.217, "share_of_its_oxygens_on_Si": 0.33, "share_of_its_oxygens_on_Hf": 0.67}}, "Si_O_Si_bridges": 43, "oxygens_on_one_Si": 10, "O_O_bonds": 0}, "structure_from_the_learned_potentials": {"cell_angstrom": [10.5, 10.5, 30.0], "elements": "O O Si O O Si O Si Si O O O Si O O O O O O O O O O Si O O O O O Si Si O Si Si O O O O Si O O O O Si Si O Si Si Si O O Si Si O Si O O O Si O O O Si O Si O O Si O O O Si O O Hf O O O Hf O Hf O O O O O O Hf O O Hf O O O O O Hf O Hf O Hf O Hf O Hf Hf O Hf Hf Hf O Hf O O Hf O O Hf O Hf O Hf O O O O O O O O Hf Hf O Hf O O O O Hf O Hf O O O Y Y O O O O Y Y O O O La La O O O La O La O", "tags": "10111001000001111011110001100110010111100010001010000010110100100001101012122121121112211211112112221122221222212121212211221221111211122221121211111111111111111111", "positions_angstrom": [[6.739, 6.873, 11.322], [4.267, 9.809, 9.048], [3.288, 1.001, 12.065], [2.062, 3.072, 15.093], [1.089, 4.448, 12.029], [1.011, 0.326, 7.001], [6.202, 9.382, 7.128], [7.797, 9.236, 13.299], [4.406, 6.244, 7.47], [1.91, 1.123, 5.9], [3.037, 5.492, 7.86], [6.726, 3.792, 5.44], [10.164, 8.204, 6.888], [1.086, 6.381, 10.174], [8.436, 0.04, 13.918], [2.092, 1.811, 12.776], [9.014, 3.891, 11.443], [7.624, 4.59, 7.858], [2.594, 8.516, 10.488], [6.19, 9.132, 13.816], [4.543, 1.969, 11.807], [2.63, 0.589, 10.65], [8.337, 10.475, 8.118], [10.288, 6.881, 9.43], [7.386, 8.302, 9.167], [2.02, 3.986, 9.645], [7.837, 9.228, 11.655], [5.408, 3.419, 7.722], [9.9, 5.67, 8.424], [2.813, 7.523, 11.791], [4.532, 9.0, 13.683], [10.489, 1.35, 7.706], [3.357, 1.663, 6.426], [1.868, 5.121, 10.776], [8.288, 2.269, 6.787], [4.186, 7.777, 12.664], [3.136, 5.925, 11.39], [5.534, 2.058, 14.283], [7.749, 7.915, 10.686], [9.252, 4.658, 5.936], [2.946, 2.609, 7.707], [0.332, 9.541, 6.275], [1.564, 7.608, 12.795], [2.288, 4.052, 8.036], [7.985, 3.82, 6.468], [8.599, 2.178, 9.422], [7.895, 2.931, 10.714], [4.647, 9.438, 7.507], [2.754, 9.884, 9.599], [0.233, 6.815, 6.253], [1.908, 10.267, 8.225], [6.268, 4.406, 8.711], [8.918, 1.454, 8.025], [4.84, 5.424, 6.104], [5.701, 2.609, 12.751], [10.433, 8.205, 8.502], [10.258, 2.849, 13.578], [6.667, 3.852, 10.15], [7.622, 9.087, 7.782], [9.225, 7.187, 10.6], [4.16, 0.255, 6.654], [5.475, 5.844, 8.678], [10.114, 4.169, 12.623], [4.175, 7.852, 7.26], [10.364, 5.351, 6.892], [8.543, 8.26, 6.729], [1.026, 4.237, 7.035], [1.2, 2.161, 14.049], [0.418, 2.667, 18.831], [4.233, 2.712, 5.51], [7.146, 2.208, 11.985], [5.255, 3.833, 6.125], [9.808, 1.011, 17.179], [6.668, 0.762, 24.499], [4.284, 4.24, 18.986], [6.672, 4.262, 24.509], [1.417, 0.76, 24.5], [6.964, 0.65, 16.392], [2.713, 9.502, 24.131], [2.55, 0.616, 20.277], [9.558, 4.424, 19.034], [9.438, 2.51, 22.74], [5.446, 0.772, 20.899], [8.396, 5.205, 20.352], [2.269, 8.808, 18.603], [9.11, 7.762, 24.552], [6.716, 6.008, 22.548], [1.743, 2.521, 20.393], [5.636, 4.198, 20.792], [6.713, 9.512, 22.542], [6.69, 6.146, 20.421], [0.177, 0.923, 20.867], [0.503, 6.058, 18.677], [7.804, 7.847, 19.965], [6.718, 2.518, 22.546], [7.06, 7.465, 16.809], [1.682, 5.847, 20.424], [1.465, 6.006, 22.548], [2.715, 2.506, 24.134], [6.669, 7.763, 24.501], [6.601, 9.366, 20.393], [0.375, 4.318, 20.811], [7.965, 9.508, 24.126], [4.185, 9.504, 22.74], [0.051, 0.76, 23.026], [7.966, 2.508, 24.13], [7.827, 0.516, 20.148], [7.966, 6.009, 24.133], [2.714, 6.004, 24.135], [0.05, 7.759, 23.027], [3.858, 7.756, 24.558], [6.74, 2.356, 20.388], [3.863, 4.254, 24.56], [8.34, 2.805, 19.241], [5.299, 7.756, 23.03], [3.053, 5.948, 18.803], [4.188, 6.006, 22.747], [1.241, 9.505, 20.242], [1.417, 7.756, 24.503], [0.054, 4.259, 23.03], [4.098, 8.759, 15.199], [9.5, 1.06, 19.137], [9.11, 0.756, 24.551], [9.437, 9.51, 22.734], [2.25, 6.276, 15.709], [3.858, 0.751, 24.553], [1.468, 2.516, 22.547], [5.431, 7.732, 20.967], [2.943, 4.206, 20.657], [3.002, 2.636, 18.689], [6.687, 5.338, 16.757], [5.304, 4.258, 23.034], [5.827, 5.884, 15.036], [5.679, 2.19, 16.293], [0.751, 7.658, 20.899], [4.19, 2.508, 22.746], [1.464, 9.507, 22.544], [9.113, 4.257, 24.554], [5.299, 0.756, 23.028], [0.281, 7.874, 16.451], [1.87, 7.124, 17.452], [1.421, 4.259, 24.508], [8.557, 7.886, 13.835], [9.438, 6.009, 22.744], [4.254, 0.644, 18.976], [0.174, 7.226, 14.324], [8.635, 5.362, 17.519], [5.625, 2.454, 18.724], [10.142, 9.619, 19.085], [5.896, 5.584, 18.637], [8.772, 1.507, 15.357], [5.819, 9.248, 16.434], [9.64, 5.379, 13.558], [7.312, 3.444, 16.039], [4.149, 0.854, 16.791], [7.201, 5.802, 13.158], [9.019, 7.761, 17.931], [3.794, 10.275, 12.984], [4.734, 4.096, 16.801], [5.658, 9.503, 18.656], [3.764, 4.948, 14.649], [5.488, 4.197, 12.878], [1.721, 1.473, 16.892], [0.644, 0.937, 14.922]]}, "structure_after_r2SCAN": {"cell_angstrom": [10.5, 10.5, 30.0], "elements": "O O Si O O Si O Si Si O O O Si O O O O O O O O O O Si O O O O O Si Si O Si Si O O O O Si O O O O Si Si O Si Si Si O O Si Si O Si O O O Si O O O Si O Si O O Si O O O Si O O Hf O O O Hf O Hf O O O O O O Hf O O Hf O O O O O Hf O Hf O Hf O Hf O Hf Hf O Hf Hf Hf O Hf O O Hf O O Hf O Hf O Hf O O O O O O O O Hf Hf O Hf O O O O Hf O Hf O O O Y Y O O O O Y Y O O O La La O O O La O La O", "tags": "10111001000001111011110001100110010111100010001010000010110100100001101012122121121112211211112112221122221222212121212211221221111211122221121211111111111111111111", "positions_angstrom": [[6.688, 7.015, 11.322], [4.267, 9.809, 9.048], [3.319, 1.021, 12.018], [2.074, 3.06, 15.088], [1.102, 4.485, 11.988], [1.011, 0.326, 7.001], [6.202, 9.382, 7.128], [7.836, 9.331, 13.113], [4.406, 6.244, 7.47], [1.91, 1.123, 5.9], [3.037, 5.492, 7.86], [6.726, 3.792, 5.44], [10.164, 8.204, 6.888], [1.103, 6.391, 10.141], [8.638, 0.048, 13.705], [2.256, 2.028, 12.697], [9.009, 3.917, 11.46], [7.624, 4.59, 7.858], [2.559, 8.5, 10.449], [6.239, 9.346, 13.551], [4.655, 1.83, 11.637], [2.583, 0.558, 10.662], [8.337, 10.475, 8.118], [10.288, 6.881, 9.43], [7.386, 8.302, 9.167], [2.064, 3.991, 9.649], [7.968, 9.323, 11.492], [5.408, 3.419, 7.722], [9.9, 5.67, 8.424], [2.835, 7.55, 11.772], [4.603, 9.096, 13.605], [10.489, 1.35, 7.706], [3.357, 1.663, 6.426], [1.904, 5.15, 10.755], [8.288, 2.269, 6.787], [4.213, 7.914, 12.559], [3.169, 5.958, 11.362], [5.468, 2.043, 14.163], [7.771, 7.951, 10.659], [9.252, 4.658, 5.936], [2.946, 2.609, 7.707], [0.332, 9.541, 6.275], [1.59, 7.589, 12.79], [2.288, 4.052, 8.036], [7.985, 3.82, 6.468], [8.599, 2.178, 9.422], [7.926, 2.926, 10.704], [4.647, 9.438, 7.507], [2.748, 9.872, 9.593], [0.233, 6.815, 6.253], [1.908, 10.267, 8.225], [6.268, 4.406, 8.711], [8.918, 1.454, 8.025], [4.84, 5.424, 6.104], [5.738, 2.525, 12.629], [10.433, 8.205, 8.502], [10.33, 2.874, 13.533], [6.707, 3.868, 10.15], [7.622, 9.087, 7.782], [9.206, 7.133, 10.602], [4.16, 0.255, 6.654], [5.475, 5.844, 8.678], [10.153, 4.203, 12.606], [4.175, 7.852, 7.26], [10.364, 5.351, 6.892], [8.543, 8.26, 6.729], [1.026, 4.237, 7.035], [1.285, 2.191, 13.959], [0.704, 2.277, 18.657], [4.233, 2.712, 5.51], [7.211, 2.146, 11.944], [5.255, 3.833, 6.125], [9.923, 0.799, 17.025], [6.934, 0.392, 24.298], [4.573, 3.947, 18.831], [6.937, 3.892, 24.308], [1.683, 0.39, 24.299], [7.086, 0.356, 16.134], [2.978, 9.132, 23.93], [2.837, 0.311, 20.183], [9.916, 4.024, 18.789], [9.704, 2.14, 22.539], [5.644, 0.386, 20.687], [8.857, 5.252, 19.872], [2.679, 8.651, 18.467], [9.375, 7.392, 24.351], [6.982, 5.638, 22.346], [2.035, 2.196, 20.228], [5.959, 3.852, 20.59], [6.979, 9.142, 22.341], [7.022, 5.837, 20.238], [0.427, 0.542, 20.692], [0.908, 5.602, 18.458], [8.033, 7.627, 19.83], [6.983, 2.148, 22.344], [7.589, 7.084, 16.718], [1.976, 5.486, 20.255], [1.731, 5.636, 22.346], [2.981, 2.136, 23.932], [6.935, 7.393, 24.3], [6.732, 9.037, 20.159], [0.646, 3.942, 20.634], [8.23, 9.138, 23.925], [4.451, 9.134, 22.539], [0.317, 0.39, 22.825], [8.231, 2.138, 23.929], [8.008, 0.14, 19.835], [8.231, 5.639, 23.931], [2.979, 5.634, 23.934], [0.316, 7.389, 22.825], [4.124, 7.386, 24.356], [6.939, 1.959, 20.173], [4.129, 3.884, 24.358], [8.667, 2.528, 19.346], [5.565, 7.386, 22.828], [3.424, 5.71, 18.772], [4.453, 5.636, 22.546], [1.537, 9.211, 20.087], [1.682, 7.386, 24.301], [0.32, 3.889, 22.829], [4.396, 8.726, 15.138], [9.729, 0.697, 18.976], [9.375, 0.386, 24.35], [9.702, 9.14, 22.533], [3.129, 6.188, 15.848], [4.123, 0.381, 24.352], [1.733, 2.146, 22.345], [5.668, 7.35, 20.756], [3.237, 3.867, 20.531], [3.275, 2.345, 18.56], [7.045, 5.009, 16.599], [5.57, 3.888, 22.833], [6.137, 5.674, 14.948], [5.814, 1.89, 16.166], [1.027, 7.319, 20.646], [4.456, 2.139, 22.545], [1.729, 9.137, 22.342], [9.379, 3.887, 24.352], [5.565, 0.386, 22.826], [0.632, 7.468, 16.308], [2.286, 6.908, 17.369], [1.686, 3.889, 24.307], [8.442, 7.924, 13.711], [9.703, 5.639, 22.542], [4.396, 0.223, 18.708], [0.035, 7.374, 14.19], [9.036, 4.803, 17.203], [5.892, 2.068, 18.487], [10.493, 9.307, 18.841], [6.252, 5.248, 18.473], [8.916, 1.41, 15.247], [6.28, 8.804, 16.197], [9.668, 5.425, 13.52], [7.491, 3.108, 15.84], [4.191, 0.737, 16.593], [7.255, 5.724, 12.952], [9.462, 7.215, 18.036], [3.71, 10.355, 13.061], [4.996, 3.824, 16.703], [5.88, 9.152, 18.367], [4.026, 4.613, 14.596], [5.524, 4.118, 12.693], [1.896, 1.268, 16.702], [0.792, 0.86, 14.695]]}, "run_times": ["melt and quench of 2 cells with the learned potential PET-MAD, 64 runs (164 atoms): 2,555 to 6,030 s each on 4 vCPUs (AMD EPYC, Intel Xeon).", "r²SCAN relaxation, 128 runs (164 atoms): 91 to 1,056 s each on 16 vCPUs (AMD EPYC, Intel Xeon).", "HSE06 single point, 4 runs (164 atoms): 394 to 1,043 s each on 16 vCPUs (AMD EPYC, Intel Xeon)."]}